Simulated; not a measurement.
{"formula": "MgMn2O4", "space_group": "I4_1/a", "property": "band gap", "method": {"name": "HSE06, without phonons or spin–orbit coupling", "program": "dft", "known_error": "In our tests on 44 magnetic insulators of 3d metals, HSE06 missed the measured gap, mostly an edge of absorption, by 0.7 eV on average, and was usually too wide."}, "notes": ["HSE06's band edges were sought on its k-mesh, at points where the ground state's bands lie at or near their edges, and where its own levels pointed to a narrower gap. So a place that symmetry doesn't fix is usually taken from those bands, and is only rough.", "Excitations within a partly filled d shell can absorb light far below this gap.", "Coordinates of k are in the reciprocal axes of the conventional cell.", "The remaining notes are on the crystal's structure and ground state.", "r²SCAN+U can choose the wrong magnetic order, or give one to a crystal that really has none."], "caution": "The crystal's structure or ground state is in some doubt; see the notes after the results.", "structure": {"origin_choice": 2, "cell": {"a": 6.098, "c": 8.138}, "sites": [["Mg", "4a", 0, 0.25, 0.125], ["Mn", "8d", 0, 0, 0.5], ["O", "16f", 0.0294, 0.0146, 0.7343]], "relaxed_in": "r²SCAN+U (U = 1.7 eV on Mn)", "starting_structure": "a calculated one from the Materials Project"}, "values": {"band_gap_eV": 2.76, "gap_type": "indirect", "valence_top_at": "Γ", "conduction_bottom_at": "zone-boundary point k = (0, 0, 1)", "least_direct_gap_eV": 2.91, "least_direct_gap_at": "near k = (0.18, 0.16, 1)", "sizes_of_the_largest_moments_within_atomic_spheres_μB": {"Mn": 3.32}}, "ground_state": {"method": "r²SCAN+U", "program": "dft", "energy_above_hull_meV_per_atom": 18, "band_gap_eV": 1.35, "magnetic_order": "antiferromagnetic"}, "notes_on_the_results": {"notes": ["The remaining notes are on the crystal's structure and ground state.", "The crystal lies 18 meV per atom above another structure of this formula, a measured one (COD 1528844) in space group I4_1/amd.", "In rougher runs, whose k-points may differ, another magnetic order lies only 0.8 meV per Mn below the one that is given, and has a gap in r²SCAN+U that is about 0.4 eV wider."]}, "run_times": {"this_property": ["HSE06 single point with band energies (14 atoms, 4×4×4 k-mesh, bands at 4 k-points, spin-polarised): 38 s on 16 vCPUs (AMD EPYC)."]}}